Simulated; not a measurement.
{"formula": "RhSe", "space_group": "R3m", "property": "optical response and colour of a metal", "method": {"name": "r²SCAN", "program": "dft", "known_error": "In our tests on 21 metals, its reflectance near 633 nm missed the measured one by 4 percentage points in the median, but by 19 to 28 in copper, TiN and AuAl₂, and in an earlier test by 38 in VN."}, "notes": ["The spectrum is that of independent particles, without local fields or spin–orbit coupling. The free electrons' damping isn't calculated, but taken as 0.1 eV. The transitions between bands are smeared by 0.1 eV, and their lifetimes, which would smooth peaks and dips, are left out.", "A reflectance is a flat surface's at normal incidence, and the colour is that of its mirror reflection in daylight. They and ε are means over polarisations. The film is free-standing and has that mean ε, and the sunlight is AM1.5G. The sphere is far smaller than the wavelength, and a value for a range is a mean over photon energy. The dip is the lowest clear local minimum from 390 to 750 nm, and its place is only rough.", "The lowest plasmon is taken as the first energy at which ε₁ rises through zero with an ε₂ under 2, or under 5 if that zero is sharp. The strongest peak of energy loss can lie far higher. Over 8 eV ε₁ often grazes zero, so the plasmon can be many eV wide, and another zero could have counted. Its energy hasn't been tested against measurement."], "values": {"unscreened_plasma_energy_of_free_electrons_eV": 3.25, "least_unscreened_plasma_energy_over_polarisations_eV": 2.44, "polarisation_of_plasmon_and_onset": "along c", "lowest_plasmon_eV": 8.67, "interband_onset_eV": null, "reflectance_percent": {"450 nm": 54, "550 nm": 50, "633 nm": 48, "650 nm": 48}, "permittivity_at_633_nm": {"ε1": 5.5, "ε2": 17}, "dip_in_reflectance": {"wavelength_nm": 620, "reflectance_percent": 48}, "interband_ε2": {"0.5 eV": 35, "0.75 eV": 36, "1 eV": 31, "1.25 eV": 27, "1.5 eV": 20, "2 eV": 17, "3 eV": 12, "5 eV": 6.8}, "colour_CIELAB": {"L*": 76, "a*": 0, "b*": -4, "C*": 4}, "sunlight_absorbed_by_an_opaque_piece_percent": 46, "daylight_through_a_10_nm_film_percent": 23, "width_of_hyperbolic_range_eV": 0.0, "absorption_of_a_small_sphere_in_water_um2_per_um3": {"400 to 700 nm": 15, "700 to 1350 nm": 5.7}, "mean_interband_ε2_from_800_to_2500_nm": 31}, "structure": {"cell": {"a": 10.56, "c": 3.338}, "sites": [["Rh", "9b", 0.0869, 0.9131, 0], ["Se", "9b", 0.2191, 0.7809, 0.1355]], "relaxed_in": "r²SCAN", "starting_structure": "a calculated one from the Alexandria database"}, "ground_state": {"method": "r²SCAN", "program": "dft", "energy_above_hull_meV_per_atom": 58, "magnetic_order": "none"}, "notes_on_the_results": {"notes": ["The free electrons' plasma energy is 3.25 eV (2.4 across c and 4.4 along c). The plasmon is given for light polarised along c, where the crystal conducts best. That polarisation's ε₁ first rises through zero at 0.73 eV, but with an ε₂ of 19 that is too damped to count as a plasmon. The lowest zero that is sharp, or has little loss, is the plasmon at 8.67 eV.", "Up to 8 eV, the mean ε₂ of the transitions between bands has a local peak of 44 at 0.6 eV. For light polarised along c, the ε₂ of the transitions between bands is already over 1 at 0.3 eV, the lowest energy that is looked at, so no onset is given. A clear window, in which it stays under 1 just above the plasmon, is looked for only where the plasmon lies under 5 eV.", "At 633 nm, by axis, ε is 8.8 + 17i across c and −1.0 + 16i along c. Depending on the polarisation, it reflects 46% across c and 52% along c, a contrast of 6 points.", "The absorption of a small sphere of it in water has no strong, clear peak between 0.5 and 5 eV, but rises to 52 μm² per μm³ by 5 eV. The sphere's plasmon needs ε₁ near −3.5 and a small ε₂.", "From 1.15 eV to 2.09 eV, ε₁ is negative for one polarisation and positive for another, and that is the widest of several such stretches. But to count as hyperbolic it has to be larger in size than ε₂ in both, and no such range is 0.05 eV wide. Within that stretch it comes nearest at 1.26 eV, where ε is 3.4 + 26i across c and −3.8 + 30i along c."]}, "run_times": {"this_property": ["r²SCAN single point with independent-particle optics (6 atoms, 512 k-points, 256-point k-mesh for the optics, 99 bands, k·p interpolation between the k-points): 66 s on 4 vCPUs (AMD EPYC)."]}}